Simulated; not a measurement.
{"formula": "Ba2NiPt4Ge3", "space_group": "P-4m2", "property": "relaxed structure and formation energy", "method": {"name": "r²SCAN", "program": "our DFT code", "known_error": "On magnetic metals in our tests, it missed measured formation enthalpies by 0.08 eV per atom and volumes by 2% on average. Its competing phases and elements may have used any of our builds. Put on one zero, their energies agreed within 0.13 meV per atom in nine of ten, but about one magnetic run in fifty ended in another state."}, "notes": ["A learned potential took the relaxation's first steps, and DFT finished it. No distortion of lower symmetry was looked for, except any that an order of spins or orbitals brings, so the crystal may be unstable against one.", "The values with spin–orbit coupling rest on a further run, with no atom moved and the spins started along c. All the others leave it out. In our tests on six compounds, our DFT code and VASP differed by 0.01 eV per atom on average in the coupling's effect on the formation energy.", "The hull is built from a list of measured and predicted phases of these elements, in the same method. Most of those were relaxed by a learned potential and then loosely by DFT, which in a few left the potential's cell as it was.", "In our tests the cohesive energies of 22 transition metals missed by 0.4 eV per atom on average, and a compound carries its elements' errors in proportion.", "The states at the Fermi level are averaged over about 0.1 eV.", "A label such as Pt1 counts that element's sites, in the structure's order.", "The formation energy is relative to bcc Ba, ferromagnetic fcc Ni, fcc Pt and diamond Ge.", "Our list of phases has no other structure of this formula, so none was compared.", "r²SCAN can give a metal moments that are too large, or that the real one lacks, and can choose the wrong order."], "caution": "Some of these results are doubtful; see the notes after them.", "structure": {"cell": {"a": 4.462, "c": 10.269}, "sites": [["Ba", "2g", 0, 0.5, 0.2429], ["Ni", "1a", 0, 0, 0], ["Pt", "1c", 0.5, 0.5, 0.5], ["Pt", "1d", 0, 0, 0.5], ["Pt", "2g", 0, 0.5, 0.8787], ["Ge", "1b", 0.5, 0.5, 0], ["Ge", "2g", 0, 0.5, 0.6221]], "relaxed_in": "r²SCAN", "before_relaxation": {"source": "a calculated one from the Alexandria database", "space_group": "P-4m2", "cell": {"a": 4.502, "c": 10.337}, "sites": [["Ba", "2g", 0, 0.5, 0.2423], ["Ni", "1a", 0, 0, 0], ["Pt", "1c", 0.5, 0.5, 0.5], ["Pt", "1d", 0, 0, 0.5], ["Pt", "2g", 0, 0.5, 0.8774], ["Ge", "1b", 0.5, 0.5, 0], ["Ge", "2g", 0, 0.5, 0.6227]]}}, "values": {"formation_energy_eV_per_atom": -0.675, "energy_above_hull_meV_per_atom": 102, "cohesive_energy_eV_per_atom": 4.98, "band_gap_eV": 0.0, "states_at_fermi_level_per_eV_per_atom": 0.53, "unenhanced_sommerfeld_coefficient_mJ_per_K2_per_mol_of_atoms": 1.24, "density_g_per_cm3": 10.82, "volume_Å3_per_atom": 20.44, "magnetic_order": "antiferromagnetic", "kind_of_order_is_decided_in_this_method": true, "net_moment_μB_per_formula_unit": 0.0, "formation_energy_with_spin_orbit_eV_per_atom": -0.652, "band_gap_with_spin_orbit_eV": 0.0, "states_at_fermi_level_with_spin_orbit_per_eV_per_atom": 0.55, "dimensions_of_bonding": 3, "is_polar": false, "nearest_neighbours_Å": {"Ni–Pt": 2.55, "Pt–Ge": 2.55, "Ba–Ni": 3.35}, "neighbours": {"Ba": "2 Ni at 3.35 Å, 6 Ge (2 at 3.35 and 4 at 3.45 Å) and 8 Pt (4 at 3.39 and 4 at 3.46 Å) [1 more Ge at 3.89 Å]", "Ni": "4 Pt at 2.55 Å, 4 Ge at 3.16 Å and 4 Ba at 3.35 Å", "Pt1 and Pt2": "4 Ge at 2.56 Å, 4 Pt at 3.16 Å and 4 Ba at 3.46 Å", "Pt3": "2 Ni at 2.55 Å, 3 Ge (2 at 2.55 and 1 at 2.64 Å) and 4 Ba at 3.39 Å", "Ge1": "4 Pt at 2.55 Å, 4 Ni at 3.16 Å and 4 Ba at 3.35 Å", "Ge2": "5 Pt (4 at 2.56 and 1 at 2.64 Å) and 4 Ba at 3.45 Å [1 more Ba at 3.89 Å]"}, "lowest_mixture_of_other_formulas": [{"formula": "BaPt3Ge", "space_group": "P4mm", "share_of_atoms": 0.333, "formation_energy_eV_per_atom": -0.77, "structure_is_from": "our own calculations"}, {"formula": "BaPt2Ge2", "space_group": "C2/c", "share_of_atoms": 0.333, "formation_energy_eV_per_atom": -0.85, "structure_is_from": "OQMD"}, {"formula": "BaPtGe", "space_group": "P2_13", "share_of_atoms": 0.2, "formation_energy_eV_per_atom": -1.021, "structure_is_from": "the Materials Project"}, {"formula": "Ni3Ge", "space_group": "Pm-3m", "share_of_atoms": 0.133, "formation_energy_eV_per_atom": -0.244, "structure_is_from": "the Materials Project"}], "energy_above_that_mixture_meV_per_atom": 102}, "notes_on_the_results": {"notes": ["In its magnetic order, a distortion shifts atoms by up to 0.03 Å, which is averaged out in the structure that is given."]}, "run_times": {"relaxation_and_ground_state": ["The learned potential PET-OMat, first guess at the structure, which DFT may not use (10 atoms): 11 s on 4 vCPUs (AMD EPYC).", "Our DFT code, r²SCAN single point, 4 runs (10 atoms): from 17 s (256 k-points, light settings) to 43 s (392 k-points, spin-polarised, light settings) on 4 vCPUs (AMD EPYC), summing to 1.9 min.", "Our DFT code, r²SCAN single point, 11 runs (spin-polarised): from 22 s (10 atoms, 512 k-points) to 2.8 min (40 atoms, 98 k-points, light settings) on 16 vCPUs, summing to 9.8 min.", "Our DFT code, r²SCAN relaxation, 3 runs (spin-polarised): from 21 s (10 atoms, 196 k-points, 6 steps) to 93 s (20 atoms, 112 k-points, 5 steps) on 16 vCPUs, summing to 3.0 min.", "Our DFT code, r²SCAN single point with band energies (20 atoms, 256 k-points, bands at 117 k-points, spin-polarised): 2.3 min on 16 vCPUs (AMD EPYC).", "Our DFT code, r²SCAN single point with density of states (20 atoms, 60 k-points, 480-point k-mesh for the density of states, spin-polarised): 79 s on 16 vCPUs (AMD EPYC).", "Our DFT code, r²SCAN+SOC single point with density of states (20 atoms, 60 k-points, 480-point k-mesh for the density of states): 2.1 min on 16 vCPUs (AMD EPYC).", "Together these used 5.1 vCPU-hours."]}}